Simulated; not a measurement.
{"material": "Au(001) on HfO₂(001) (baddeleyite structure)", "family": "metal films on oxides and halides", "design": {"metal": "Au(001)", "substrate": "HfO2(001)"}, "interface": "Au(001) on HfO₂(001) (baddeleyite structure)", "metal_structure": "fcc", "model": "A clean film on a clean face, at 0 K. It is strained to a common cell with at least six of its atoms to a layer, and never to a smaller one or a multiple of that, even where the two lattices match, so it usually meets the face at many different sites. The work of adhesion is the work to part them, or twice the metal's surface energy if that is less. The contact angle follows from it by the Young–Dupré equation.", "method": "r²SCAN+rVV10 with PAW at 450 eV, in the DFT code. The learned potential PET-MAD searched for the face's reconstruction and the film's placing, and DFT relaxed the lowest that it found, with the ceramic's lower half held and the film's outer layers rigid. There is no dipole correction. Each material's crystal and surface energy, and an insulator's band edges, were calculated once beforehand, and aren't among this design's timed runs.", "check_against_measurements": {"summary": "The work of adhesion was compared with published wetting, mostly read at second hand (Harding 1970, Ogino 1973, Li 1992, Gladkikh 2015, and others). Nearly all is of liquid drops, whose works were divided by 0.78, the median ratio of the liquids' measured tensions to the calculated surface energies. On 46 pairs, changes were 0.73 J/m² off, against 0.84 for predicting none, but changes of substrate alone were no better than predicting none, and Fe, Co and Ni on silica came out about 1 J/m² too low. So the least change is supported only for a change of metal. A single contact angle, fitted to all pairs, does better, at 0.60. Pairs that reacted in the laboratory were left out, though some are allowed here, such as Ti on MgO. The angle was not scored, and the height and the barrier are unchecked. Three pairs that were found later, on Y₂O₃ and BaTiO₃, were missed by 0.4 to 0.6 J/m², and leave those figures nearly as they are. Only 16 of the listed crystals were compared, so the rest are unchecked, as are films of Sb, Bi and compounds.", "properties": {"work of adhesion": {"bar": "missed, with an error in a change of 0.73 J/m² where at most 0.45 was allowed, and 73% of signs right where 80% were needed", "least_change_taken_as_resolved": "0.8 J/m²"}}, "failed": {"a work of adhesion's change between two substrates": "an error in a change of 0.68 J/m², against a bar of 0.45 and 0.60 for predicting no change"}}, "work_of_adhesion_J_per_m2": 0.82, "work_to_part_J_per_m2": 0.82, "work_to_part_before_sides_relax_J_per_m2": 0.96, "work_to_part_by_PET_MAD_J_per_m2": 0.35, "given_back_as_sides_relax_J_per_m2": {"film": 0.03, "ceramic": 0.11}, "contact_angle_degrees": 114, "metal_surface_energy_J_per_m2": 1.39, "ceramic_surface_energy_mean_of_both_faces_J_per_m2": 2.01, "first_layer_above_highest_ceramic_atom_angstrom": 2.05, "first_layer_to_nearest_ceramic_atom": {"Au–O": {"least_angstrom": 2.28, "mean_angstrom": 2.74, "film_atoms": 13, "film_atoms_near_the_least": 5, "near_means_within_angstrom": 0.35}, "Au–Hf": {"least_angstrom": 2.9, "mean_angstrom": 3.38, "film_atoms": 13, "film_atoms_near_the_least": 4, "near_means_within_angstrom": 0.35}}, "in_the_top_angstrom_of_a_cell_of_the_bare_face": "2 O and 1 Hf", "area_angstrom2": 105.6, "film_principal_strains": [-0.0082, -0.0257], "angle_as_laid_between_film_shortest_in_plane_bond_and_face_shortest_repeat_degrees": 34.2, "k_mesh": [3, 3, 1], "electron_barrier_with_HSE06_edges_eV": 2.18, "ceramic_HSE06_gap_on_its_mesh_eV": 5.71, "barrier_range_over_the_middle_atoms_eV": 0.52, "barrier_definition": "The bulk's HSE06 conduction edge, lined up on the electrostatic potential at the slab's middle atoms, less the slab's r²SCAN+rVV10 Fermi level. The range is the span of those atoms' line-ups. That span is between single sites of a thin, relaxed slab, and isn't the mean's error. In 173 test designs the innermost atoms alone moved the mean by at most about 0.25 eV.", "bulk_HSE06_and_r2SCAN_edges_seconds_on_16_CPUs": 60, "crystals": ["HfO₂ is indexed in P21/c, with a = 5.092 Å, b = 5.184 Å, c = 5.259 Å, β = 99.3°, as DFT relaxed it."], "structure_relaxed_by_PET_MAD": {"cell_angstrom": [[10.185, 0.0, 0.0], [0.0, 10.368, 0.0], [0.0, 0.0, 29.477]], "elements": ["O", "O", "O", "O", "O", "O", "O", "O", "Hf", "Hf", "Hf", "Hf", "Hf", "Hf", "Hf", "Hf", "O", "O", "O", "O", "O", "O", "O", "O", "O", "O", "O", "O", "O", "O", "O", "O", "Hf", "Hf", "Hf", "Hf", "Hf", "Hf", "Hf", "Hf", "O", "O", "O", "O", "O", "O", "O", "O", "O", "O", "O", "O", "O", "O", "O", "O", "Hf", "Hf", "Hf", "Hf", "Hf", "Hf", "Hf", "Hf", "O", "O", "O", "O", "O", "O", "O", "O", "O", "O", "O", "O", "O", "O", "O", "O", "Hf", "Hf", "Hf", "Hf", "Hf", "Hf", "Hf", "Hf", "O", "O", "O", "O", "O", "O", "O", "O", "Au", "Au", "Au", "Au", "Au", "Au", "Au", "Au", "Au", "Au", "Au", "Au", "Au", "Au", "Au", "Au", "Au", "Au", "Au", "Au", "Au", "Au", "Au", "Au", "Au", "Au", "Au", "Au", "Au", "Au", "Au", "Au", "Au", "Au", "Au", "Au", "Au", "Au", "Au", "Au", "Au", "Au", "Au", "Au", "Au", "Au", "Au", "Au", "Au", "Au", "Au", "Au"], "positions_angstrom": [[1.488, 1.514, 5.5], [1.488, 6.698, 5.5], [6.58, 1.514, 5.5], [6.58, 6.698, 5.5], [3.794, 4.166, 5.854], [3.794, 9.35, 5.854], [8.887, 4.166, 5.854], [8.887, 9.35, 5.854], [0.268, 0.239, 6.414], [0.268, 5.422, 6.414], [5.36, 0.239, 6.414], [5.36, 5.422, 6.414], [2.623, 2.762, 6.657], [2.623, 7.946, 6.657], [7.715, 2.762, 6.657], [7.715, 7.946, 6.657], [4.128, 1.546, 7.155], [4.128, 6.73, 7.155], [9.22, 1.546, 7.155], [9.22, 6.73, 7.155], [1.038, 3.871, 7.583], [1.038, 9.055, 7.583], [6.131, 3.871, 7.583], [6.131, 9.055, 7.583], [1.408, 1.202, 8.057], [1.408, 6.386, 8.057], [6.501, 1.202, 8.057], [6.501, 6.386, 8.057], [3.356, 3.508, 8.587], [3.356, 8.692, 8.587], [8.449, 3.508, 8.587], [8.449, 8.692, 8.587], [5.029, 2.372, 8.974], [5.029, 7.555, 8.974], [10.122, 2.372, 8.974], [10.122, 7.555, 8.974], [2.172, 4.947, 9.362], [2.172, 10.131, 9.362], [7.265, 4.947, 9.362], [7.265, 10.131, 9.362], [3.828, 0.927, 9.732], [3.828, 6.111, 9.732], [8.92, 0.927, 9.732], [8.92, 6.111, 9.732], [0.587, 3.844, 10.377], [0.587, 9.028, 10.377], [5.68, 3.844, 10.377], [5.68, 9.028, 10.377], [1.064, 1.317, 10.707], [1.055, 6.51, 10.7], [6.153, 1.317, 10.714], [6.144, 6.511, 10.709], [2.943, 4.239, 11.222], [2.937, 9.426, 11.235], [8.031, 4.244, 11.233], [8.026, 9.432, 11.245], [4.584, 0.215, 11.624], [4.584, 5.402, 11.616], [9.678, 0.219, 11.623], [9.675, 5.408, 11.615], [1.74, 2.816, 12.0], [1.711, 8.013, 12.009], [6.832, 2.818, 12.005], [6.804, 8.02, 12.018], [3.442, 1.694, 12.401], [3.377, 6.83, 12.419], [8.531, 1.693, 12.398], [8.471, 6.842, 12.41], [0.254, 3.958, 12.938], [0.216, 9.141, 12.956], [5.356, 3.959, 12.935], [5.307, 9.142, 12.957], [0.671, 1.297, 13.468], [0.626, 6.481, 13.426], [5.768, 1.301, 13.498], [5.722, 6.485, 13.453], [2.639, 3.659, 13.826], [2.597, 8.834, 13.842], [7.71, 3.626, 13.858], [7.664, 8.808, 13.881], [4.169, 2.436, 14.287], [4.124, 7.61, 14.277], [9.255, 2.414, 14.286], [9.216, 7.599, 14.275], [1.424, 4.974, 14.583], [1.432, 10.165, 14.666], [6.53, 4.99, 14.606], [6.516, 10.175, 14.704], [3.04, 1.005, 15.069], [2.964, 6.22, 15.173], [8.19, 0.946, 15.068], [8.133, 6.163, 15.154], [5.177, 3.803, 15.487], [5.196, 8.802, 15.513], [0.179, 3.694, 15.496], [0.177, 8.752, 15.501], [12.869, 6.367, 17.58], [6.588, 7.181, 17.691], [4.198, 8.835, 17.632], [10.439, 7.927, 17.622], [8.051, 9.573, 17.68], [5.821, 11.209, 17.499], [3.48, 12.704, 17.702], [12.036, 10.385, 17.631], [9.723, 11.87, 17.676], [7.428, 13.468, 17.669], [5.11, 4.791, 17.641], [11.33, 14.319, 17.632], [8.872, 5.515, 17.66], [3.026, 4.38, 19.717], [6.964, 5.158, 19.801], [4.608, 6.732, 19.732], [10.9, 6.012, 19.696], [8.553, 7.566, 19.779], [6.17, 9.153, 19.794], [3.853, 10.74, 19.783], [12.492, 8.355, 19.707], [10.12, 9.932, 19.792], [7.749, 11.546, 19.806], [5.394, 13.138, 19.787], [11.667, 12.35, 19.799], [9.34, 13.963, 19.774], [12.849, 6.371, 21.927], [6.582, 7.169, 21.927], [4.232, 8.764, 21.927], [10.499, 7.966, 21.927], [8.149, 9.561, 21.927], [5.798, 11.156, 21.927], [3.448, 12.751, 21.927], [12.066, 10.359, 21.927], [9.716, 11.954, 21.927], [7.365, 13.549, 21.927], [5.015, 4.776, 21.927], [11.282, 14.346, 21.927], [8.932, 5.574, 21.927], [3.056, 4.377, 23.977], [6.974, 5.175, 23.977], [4.623, 6.77, 23.977], [10.891, 5.972, 23.977], [8.54, 7.567, 23.977], [6.19, 9.162, 23.977], [3.84, 10.757, 23.977], [12.458, 8.365, 23.977], [10.107, 9.96, 23.977], [7.757, 11.555, 23.977], [5.407, 13.15, 23.977], [11.674, 12.352, 23.977], [9.324, 13.948, 23.977]]}, "structure_relaxed_by_DFT": {"cell_angstrom": [[10.185, 0.0, 0.0], [0.0, 10.368, 0.0], [0.0, 0.0, 29.477]], "elements": ["O", "O", "O", "O", "O", "O", "O", "O", "Hf", "Hf", "Hf", "Hf", "Hf", "Hf", "Hf", "Hf", "O", "O", "O", "O", "O", "O", "O", "O", "O", "O", "O", "O", "O", "O", "O", "O", "Hf", "Hf", "Hf", "Hf", "Hf", "Hf", "Hf", "Hf", "O", "O", "O", "O", "O", "O", "O", "O", "O", "O", "O", "O", "O", "O", "O", "O", "Hf", "Hf", "Hf", "Hf", "Hf", "Hf", "Hf", "Hf", "O", "O", "O", "O", "O", "O", "O", "O", "O", "O", "O", "O", "O", "O", "O", "O", "Hf", "Hf", "Hf", "Hf", "Hf", "Hf", "Hf", "Hf", "O", "O", "O", "O", "O", "O", "O", "O", "Au", "Au", "Au", "Au", "Au", "Au", "Au", "Au", "Au", "Au", "Au", "Au", "Au", "Au", "Au", "Au", "Au", "Au", "Au", "Au", "Au", "Au", "Au", "Au", "Au", "Au", "Au", "Au", "Au", "Au", "Au", "Au", "Au", "Au", "Au", "Au", "Au", "Au", "Au", "Au", "Au", "Au", "Au", "Au", "Au", "Au", "Au", "Au", "Au", "Au", "Au", "Au"], "positions_angstrom": [[1.488, 1.514, 5.5], [1.488, 6.698, 5.5], [6.58, 1.514, 5.5], [6.58, 6.698, 5.5], [3.794, 4.166, 5.854], [3.794, 9.35, 5.854], [8.887, 4.166, 5.854], [8.887, 9.35, 5.854], [0.268, 0.239, 6.414], [0.268, 5.422, 6.414], [5.36, 0.239, 6.414], [5.36, 5.422, 6.414], [2.623, 2.762, 6.657], [2.623, 7.946, 6.657], [7.715, 2.762, 6.657], [7.715, 7.946, 6.657], [4.128, 1.546, 7.155], [4.128, 6.73, 7.155], [9.22, 1.546, 7.155], [9.22, 6.73, 7.155], [1.038, 3.871, 7.583], [1.038, 9.055, 7.583], [6.131, 3.871, 7.583], [6.131, 9.055, 7.583], [1.408, 1.202, 8.057], [1.408, 6.386, 8.057], [6.501, 1.202, 8.057], [6.501, 6.386, 8.057], [3.356, 3.508, 8.587], [3.356, 8.692, 8.587], [8.449, 3.508, 8.587], [8.449, 8.692, 8.587], [5.029, 2.372, 8.974], [5.029, 7.555, 8.974], [10.122, 2.372, 8.974], [10.122, 7.555, 8.974], [2.172, 4.947, 9.362], [2.172, 10.131, 9.362], [7.265, 4.947, 9.362], [7.265, 10.131, 9.362], [3.828, 0.927, 9.732], [3.828, 6.111, 9.732], [8.92, 0.927, 9.732], [8.92, 6.111, 9.732], [0.587, 3.844, 10.377], [0.587, 9.028, 10.377], [5.68, 3.844, 10.377], [5.68, 9.028, 10.377], [1.066, 1.323, 10.684], [1.056, 6.514, 10.68], [6.153, 1.322, 10.692], [6.146, 6.514, 10.687], [2.933, 4.257, 11.227], [2.926, 9.447, 11.237], [8.021, 4.264, 11.236], [8.015, 9.454, 11.246], [4.586, 0.225, 11.63], [4.588, 5.41, 11.622], [9.678, 0.234, 11.628], [9.682, 5.414, 11.617], [1.74, 2.816, 12.012], [1.708, 8.019, 12.019], [6.826, 2.822, 12.014], [6.802, 8.023, 12.025], [3.455, 1.718, 12.363], [3.395, 6.865, 12.367], [8.544, 1.732, 12.347], [8.489, 6.869, 12.36], [0.251, 3.973, 12.926], [0.206, 9.157, 12.939], [5.347, 3.972, 12.926], [5.295, 9.15, 12.941], [0.674, 1.309, 13.42], [0.638, 6.483, 13.393], [5.773, 1.302, 13.458], [5.732, 6.483, 13.416], [2.62, 3.634, 13.836], [2.572, 8.818, 13.85], [7.684, 3.608, 13.864], [7.643, 8.777, 13.873], [4.162, 2.409, 14.294], [4.124, 7.614, 14.254], [9.252, 2.417, 14.274], [9.203, 7.587, 14.256], [1.416, 4.966, 14.586], [1.392, 10.159, 14.662], [6.503, 4.979, 14.613], [6.51, 10.174, 14.706], [3.032, 0.967, 15.009], [3.0, 6.185, 15.094], [8.225, 0.9, 14.984], [8.148, 6.127, 15.094], [5.157, 3.765, 15.452], [5.225, 8.746, 15.477], [0.155, 3.68, 15.455], [0.156, 8.724, 15.451], [12.844, 6.386, 17.507], [6.581, 7.191, 17.549], [4.133, 8.851, 17.547], [10.444, 7.915, 17.578], [8.028, 9.568, 17.516], [5.802, 11.244, 17.33], [3.47, 12.738, 17.593], [12.006, 10.394, 17.52], [9.712, 11.879, 17.536], [7.446, 13.523, 17.53], [5.104, 4.846, 17.535], [11.366, 14.352, 17.555], [8.906, 5.532, 17.558], [3.056, 4.376, 19.615], [6.967, 5.156, 19.658], [4.619, 6.76, 19.603], [10.89, 5.993, 19.61], [8.528, 7.583, 19.639], [6.173, 9.167, 19.642], [3.859, 10.76, 19.65], [12.478, 8.377, 19.616], [10.089, 9.951, 19.657], [7.742, 11.55, 19.642], [5.41, 13.131, 19.631], [11.659, 12.348, 19.664], [9.329, 13.942, 19.633], [12.847, 6.365, 21.751], [6.58, 7.163, 21.751], [4.23, 8.758, 21.751], [10.497, 7.96, 21.751], [8.147, 9.556, 21.751], [5.796, 11.15, 21.751], [3.446, 12.746, 21.751], [12.064, 10.353, 21.751], [9.714, 11.948, 21.751], [7.363, 13.543, 21.751], [5.013, 4.77, 21.751], [11.28, 14.341, 21.751], [8.93, 5.568, 21.751], [3.054, 4.372, 23.801], [6.972, 5.169, 23.801], [4.621, 6.764, 23.801], [10.889, 5.967, 23.801], [8.538, 7.562, 23.801], [6.188, 9.157, 23.801], [3.838, 10.752, 23.801], [12.456, 8.359, 23.801], [10.105, 9.954, 23.801], [7.755, 11.549, 23.801], [5.405, 13.144, 23.801], [11.672, 12.347, 23.801], [9.322, 13.942, 23.801]]}, "run_times": ["search of a film's placings with PET-MAD (148 atoms): 89 s on 16 vCPUs (AMD EPYC).", "r²SCAN+rVV10 relaxation of a slab, 5 runs (52 to 148 atoms): 102 to 958 s each on 16 vCPUs (AMD EPYC).", "r²SCAN+rVV10 levels of a slab (148 atoms): 218 s on 16 vCPUs (AMD EPYC)."]}